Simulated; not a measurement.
{"formula": "Sr3InAs3", "space_group": "Cmce", "property": "electric field gradients and quadrupole couplings", "method": {"name": "r²SCAN+rVV10", "program": "dft", "known_error": "In our tests on 74 crystals, 83 quadrupole couplings of various elements lay typically 10% from the measured ones, and within 25% four times in five, though small ones can be far off."}, "notes": ["The gradients are for atoms at rest. Vzz is the tensor's principal value of largest size. A coupling is the size of eQVzz/h, for the isotope's tabulated quadrupole moment Q (Stone, IAEA, INDC(NDS)-0833, 2021). A site's number counts its element's sites in the structure's order.", "Spin–orbit coupling is left out, which can move the gradients at and beside In. In our tests it moved some heavy elements' by next to nothing, and Bi's in Bi₂Se₃ by over half."], "caution": "The crystal's structure or ground state is in some doubt; see the notes after the results.", "structure": {"cell": {"a": 19.459, "b": 6.799, "c": 12.794}, "sites": [["Sr", "8f", 0, 0.1735, 0.1476], ["Sr", "16g", 0.1778, 0.1832, 0.8688], ["In", "8d", 0.4112, 0, 0], ["As", "8f", 0, 0.2211, 0.3906], ["As", "16g", 0.162, 0.2245, 0.6249]], "relaxed_in": "r²SCAN+rVV10", "starting_structure": "a guess, made by putting other elements into another crystal's structure, and relaxing or resizing it with learned potentials"}, "values": {"sites": {"Sr1": {"Vzz_1e21_V_per_m2": 4.0, "asymmetry": 0.25, "isotope": "87Sr", "quadrupole_coupling_size_MHz": 29.5, "highest_NQR_line_MHz": 4.9}, "Sr2": {"Vzz_1e21_V_per_m2": -2.8, "asymmetry": 0.6, "isotope": "87Sr", "quadrupole_coupling_size_MHz": 20.6, "highest_NQR_line_MHz": 3.34}, "In": {"Vzz_1e21_V_per_m2": -5.43, "asymmetry": 0.57, "isotope": "115In", "quadrupole_coupling_size_MHz": 101, "highest_NQR_line_MHz": 16.4}, "As1": {"Vzz_1e21_V_per_m2": -14.0, "asymmetry": 0.23, "Vzz_axis": "at 88° to its shortest bond (to In)", "isotope": "75As", "quadrupole_coupling_size_MHz": 105, "highest_NQR_line_MHz": 53.1}, "As2": {"Vzz_1e21_V_per_m2": 15.2, "asymmetry": 0.26, "Vzz_axis": "towards a neighbouring In", "isotope": "75As", "quadrupole_coupling_size_MHz": 114, "highest_NQR_line_MHz": 57.8}}}, "ground_state": {"method": "r²SCAN+rVV10", "program": "dft", "energy_above_hull_meV_per_atom": 46, "magnetic_order": "none"}, "notes_on_the_results": {"notes": ["By Löwdin's projections, As1's p orbital along the axis of Vzz holds 1.48 electrons, and the two across it 1.23 each on average; As2's p orbital along the axis of Vzz holds 1.16 electrons, and the two across it 1.43 each on average. These counts move charge from anions to cations, so they compare only between sites with like neighbours, and to about 0.03 electron. In our tests such counts followed large changes of a gradient, but not always those of about 10%.", "The remaining notes are on the crystal's structure and ground state.", "The crystal lies 46 meV per atom above another structure of this formula, one built by analogy with a form of Sr₃InP₃, in space group Pnma.", "At its size, the gap in r²SCAN+rVV10 is typically 20 to 40% too narrow, by our tests, and can be under half the real one."]}, "run_times": {"this_property": ["r²SCAN+rVV10 single point with electric field gradients (28 atoms, 48 k-points): 23 s on 16 vCPUs (Intel Xeon).", "r²SCAN+rVV10 single point (28 atoms, 48 k-points): 50 s on 16 vCPUs (Intel Xeon).", "Together these used 19 vCPU-minutes."]}}